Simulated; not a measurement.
{"formula": "InGa7As8", "space_group": "F-43m", "property": "spin–orbit splittings at the band edges", "method": {"name": "r²SCAN with spin–orbit coupling", "program": "dft", "known_error": "In our tests on 11 semiconductors with no atom heavier than tellurium, r²SCAN's split-off energies were typically 5% under the measured ones (in Carrier and Wei, arXiv:cond-mat/0403409), while its gaps are usually too narrow, and its spin splittings have had only one test against measurement (Sakano et al., arXiv:1205.3005)."}, "notes": ["The bands, and so the gap, were made self-consistent with spin–orbit coupling, with no atom moved."], "structure": {"cell": {"a": 11.448}, "sites": [["In", "4a", 0, 0, 0], ["Ga", "4b", 0.5, 0.5, 0.5], ["Ga", "24g", 0.0001, 0.25, 0.25], ["As", "16e", 0.1298, 0.1298, 0.1298], ["As", "16e", 0.625, 0.625, 0.625]], "relaxed_in": "r²SCAN", "starting_structure": "an ordered model of a disordered alloy, made by putting other elements into a structure from the Materials Project or the Crystallography Open Database and relaxing it with the learned potential PET-OMat"}, "values": {"r²SCAN_gap_without_the_coupling_eV": 0.68, "r²SCAN_gap_with_the_coupling_eV": 0.57, "valence_top_at": "Γ", "conduction_bottom_at": "Γ", "valence_split_off_energy_eV": 0.33, "valence_spin_splitting_meV": 0, "conduction_spin_splitting_meV": 0, "conduction_spin_splitting_coefficient_α_eV_Å": "under 0.05"}, "ground_state": {"method": "r²SCAN", "program": "dft", "energy_above_hull_meV_per_atom": 14, "magnetic_order": "none"}, "notes_on_the_results": {"notes": ["Without the coupling, the valence edge at Γ is a threefold level. With it, the edge there is fourfold, counting spins, and a twofold level lies 332 meV lower, which is the split-off energy.", "Without the coupling, the conduction edge isn't a threefold level that lies clear of the other bands, so it gets no split-off energy.", "Spins at the valence edge: the band's two branches lie within 1 meV of each other. At Γ the level is fourfold, or nearly, so no one linear coefficient describes it.", "Spins at the conduction edge: the band's two branches lie within 1 meV of each other. Near Γ they have no splitting that is linear in k, or one with a coefficient under 0.05 eV Å.", "The remaining notes are on the crystal's structure and ground state.", "At its size, the gap in r²SCAN is typically 20 to 40% too narrow, by our tests, and can be under half the real one."]}, "run_times": {"this_property": ["r²SCAN+SOC single point with band energies (16 atoms, 4×4×4 k-mesh, with a search for the band edges over many further k-points): 51 s on 16 vCPUs (AMD EPYC)."]}}